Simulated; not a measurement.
{"fragment": "RhCl", "formula": "RhCl", "covered_by": "O*, 16 in the cell, or 15.0 a nm²", "face": "Rh(211)", "about": "Part of a network of reactions for the thermal atomic layer deposition of Rh on itself. The slab was cut from the crystal at rev-vdW-DF2's lattice (a = 3.811 Å), and is 8.4 Å thick, with its lowest 50% of atoms held. It has (111) terraces three atoms wide, between (100) steps. In rev-vdW-DF2's tests of this slab with Cl, CO and an adatom, a finer k-mesh than the energies' moved an energy of adsorption by up to 0.02 eV (1.3%), a wider cell (where the site was the same) by 0.006 eV (0.4%), and more held layers by 0.03 eV (1.7%), where the percentages are of those energies' mean size. The clean slab has no moment in rev-vdW-DF2, but r²SCAN+rVV10 has a magnetic state that is 2 meV an atom lower, which isn't used.", "method": "Plane-wave PAW DFT in our DFT code. rev-vdW-DF2 made the structures and vibrations, from starts that learned potentials proposed, and r²SCAN+rVV10, optB88-vdW and RPBE are single points on those structures. optB88-vdW is close kin to rev-vdW-DF2, so their agreement shows little. RPBE has no dispersion, so it binds large fragments too weakly, to the slab and to each other. A star marks what is adsorbed. Energies are electronic, with no zero-point energy unless they say so. PET-MAD ran with D3 dispersion. The slab is Rh72, with its lowest 36 atoms held, in a cell of 1.07 nm² by 25 Å, with a dipole correction. Its k-mesh is 2×2 shifted for structures and 3×3 for energies, which are extrapolated from a Gaussian smearing of 0.2 eV. Each energy had a search for lower electronic states. rev-vdW-DF2's also tested for a magnet, and the other methods have spin only where it found one. In a bond or a structure the slab's atoms are marked (s) and the layer's (l), and z is from the slab's highest atom under the layer alone. Atoms count as bonded within 1.22 times the sum of their covalent radii plus 0.1 Å, and hollows of different stacking aren't told apart. Wavenumbers are with the slab held still, so by the reduced mass the stretch of a bond to one of its atoms is too low, by up to about half where that atom is much the lighter. The layer is held still too, so the stretch of a heavy atom's bond to one of its light atoms can be several times too low. The layer's copies are spectators, and whatever the equation names is added to them. Every structure has that same count, which stay whole on the slab but are arranged anew, and its energy is taken against the layer alone, as its own search arranged it, which needn't be the lowest way. What is added can squeeze the spectators into the rest of a small cell, which can cost more than on a wide face at this coverage. Only a metal atom that is added, bare or in a complex, may bond to spectators, and not if one of its ligands is their like. Any other bond to one counts as another species, and so as another step. Whether such a layer would form, or last at a process's temperature, isn't tested here.", "the_layer_alone_in_rev-vdW-DF2": {"copies_by_their_bonds": {"O to 3 Rh": 10, "O to 2 Rh": 4, "O to 4 Rh": 2}}, "known_errors": ["Against 9 binding energies of H, O and small molecules on Ru, Rh and Ir, derived from measurements, the mean absolute error was 0.33 eV (29% of the mean size) in rev-vdW-DF2, 0.49 (43%) in r²SCAN+rVV10, 0.33 (29%) in optB88-vdW and 0.29 (25%) in RPBE. In rev-vdW-DF2, all of them were too strong. RPBE's error is mostly that of NH₃ and two alkanes, which it binds too weakly or not at all. In rev-vdW-DF2, 7 differences between them of over 0.2 eV (0.61 on average) were 25% off, and 100% had the right sign. So rev-vdW-DF2 missed our pass mark (0.2 eV and 25%, with differences under 50% off and 85% right in sign). Trends between faces are barely tested. No measured case had a halogen, a precursor or a large ligand, or was on Mo or a compound.", "In all 26 whole reactions that were checked against tabulated enthalpies (of metal halides, carbonyls and RuO₄), all four methods put the way from the gaseous precursor to the film too far uphill, by a mean 1.6 to 1.9 eV a molecule (47% to 57% of the mean size). Their spread doesn't show this error, and how it's shared among the steps is unknown.", "That check is of clean faces. Among spectators only two values were checked, water's binding among O on Ru and CO's barrier to burning among O on Rh (with 0.44 of a layer, against the measured 0.5), and the mean absolute error was 0.18 eV (20% of the mean size) in rev-vdW-DF2, 0.33 (37%) in r²SCAN+rVV10, 0.18 (21%) in optB88-vdW and 0.27 (30%) in RPBE. These are too few for a pass.", "A lower arrangement may exist. A fragment that is no step's reactant has seldom had such a start.", "Of 161 random states and tops on covered faces, a search twice as long from another seed found one lower by over 0.1 eV for 29 (18%), by 1.12 eV at most, and only a higher one for 25. It found one for 1 of the 2 that had none.", "In 14 random cases with no spin in the narrower cells, VASP's r²SCAN+rVV10 gave the saddles' heights over their two ends within 0.008 eV of this program's on average (1.0% of their mean size), and 0.04 eV at worst."], "search": "The learned potential PET-MAD relaxed 124 starts, and then 64 changes to the lowest. Some were set aside, as two spectators came within bonding distance (23 starts); one of the slab's atoms left its site (4 starts). Another learned potential relaxed the lowest again. DFT relaxed 4 of the proposed structures.", "reaction": "Rh(solid) + HCl(g) → RhCl* + 0.5 H2(g)", "its_energy_eV": {"covered": {"rev-vdW-DF2": 0.11, "r²SCAN+rVV10": -0.15, "optB88-vdW": -0.02, "RPBE": 0.69, "range": "0.84 eV, 346% of their mean size (0.26 eV without RPBE)", "signs": "differ"}, "clean": {"rev-vdW-DF2": -1.17, "r²SCAN+rVV10": -1.38, "optB88-vdW": -1.2, "RPBE": -0.76}}, "rise_from_the_clean_face_eV": {"rev-vdW-DF2": 1.28, "r²SCAN+rVV10": 1.23, "optB88-vdW": 1.17, "RPBE": 1.45, "range": "0.28 eV, 22% of their mean size (0.11 eV without RPBE)", "signs": "agree"}, "in_rev-vdW-DF2": {"bonded": "Rh to 4 Rh; Cl to 1 Rh; Rh to a spectator's O (×3)", "bonded_on_the_clean_face": "Rh to 5 Rh; Cl to 2 Rh", "bonds_to_the_slab_Å": {"Rh1–Rh(s)": [2.51, 2.74, 3.08, 3.1], "Cl2–Rh(s)": [2.49]}, "own_bonds_Å": {"Rh1–Cl2": 2.31}, "bader_charge_e": 0.66, "bader_charges_e": {"Rh1": 0.98, "Cl2": -0.32}, "work_function_eV": {"the_layer_alone": 6.7, "with_it": 6.73}, "wavenumbers_cm-1": "111 164 193 206 290 333", "to_the_nearest_spectators_Å": ["Rh1–O(l) 1.91", "Rh1–O(l) 1.94", "Rh1–O(l) 1.99"], "structure_Å": "Rh1 0.00 0.00 0.66; Cl2 -1.80 1.06 1.64; Rh(s) -0.28 0.13 -2.07; Rh(s) 2.19 1.07 -1.27; Rh(s) -1.73 -1.44 -0.45; Rh(s) 0.45 -2.99 0.05; Rh(s) -3.55 0.62 -0.09; O(l) 0.98 1.59 0.27; O(l) 1.36 -1.21 -0.01; O(l) -0.69 -1.79 1.18"}, "notes_on_the_results": {"doubts": ["RhCl*, with the layer, moves an atom of the slab by about 0.85 Å, so it doesn't simply lie on the face as that was cut."]}, "run_times": ["a search for a fragment's layers with the learned potential PET-MAD (97 atoms): 5,657 s on 16 vCPUs (AMD EPYC).", "anneals by molecular dynamics, and relaxations with a learned potential, and not DFT (88 atoms): 49 s on one shared H100.", "relaxations with a learned potential, and not DFT, 2 runs (88 to 90 atoms): 1 to 2 s each on one shared H100.", "rev-vdW-DF2 relaxation of a slab in our DFT code, 9 runs (88 to 90 atoms): 73 to 451 s each on 16 vCPUs (AMD EPYC, Intel Xeon).", "rev-vdW-DF2 single point on a slab in our DFT code, with a search for lower electronic states, 3 runs (88 to 90 atoms): 33 to 1,191 s each on 16 vCPUs (AMD EPYC, Intel Xeon).", "a search for a fragment's poses with the learned potential PET-MAD (74 atoms): 169 s on 16 vCPUs (AMD EPYC).", "a search for a fragment's poses among spectators with the learned potential PET-MAD (90 atoms): 761 s on 16 vCPUs (AMD EPYC).", "r²SCAN+rVV10 single point on a slab in our DFT code, with a search for lower electronic states, 2 runs (88 to 90 atoms): 245 to 369 s each on 16 vCPUs (AMD EPYC).", "optB88-vdW single point on a slab in our DFT code, with a search for lower electronic states, 2 runs (88 to 90 atoms): 50 to 61 s each on 16 vCPUs (AMD EPYC).", "RPBE single point on a slab in our DFT code, with a search for lower electronic states, 2 runs (88 to 90 atoms): 64 to 91 s each on 16 vCPUs (AMD EPYC, Intel Xeon).", "rev-vdW-DF2 force constants of an adsorbate by finite differences in our DFT code (90 atoms): 197 s on 16 vCPUs (AMD EPYC)."]}